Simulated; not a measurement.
{"material": "amorphous Si₆₀B₂₂Al₁₈ oxide", "nominal_atomic_percent": {"Al": 6.43, "B": 7.86, "O": 64.29, "Si": 21.43}, "how_its_cells_were_made": "The learned potential PET-MAD-S 1.6 cooled 6 melts of about 98 atoms (starting temperature 4300 to 4500 K) at 120 K/ps, with its pressure corrected to DFT's, to 45% of their starting temperature, and then to 300 K in a few ps. VASP, in r²SCAN+rVV10 without spin, then relaxed each glass's atoms and volume at 0 K. Springs kept the hot anions from pairing. So fast a quench leaves more disorder than a real glass has, and the composition may really crystallise or unmix.", "cell": "Number 3 of 6. One cell's values scatter about the glass's.", "atoms_in_the_cell": {"Al": 6, "B": 8, "O": 63, "Si": 21}, "structure": {"method": "A learned potential's quench, last relaxed in r²SCAN+rVV10 by our DFT code.", "cubic_cell_side_angstrom": 11.103, "positions_angstrom": {"Al": [[3.09, 7.49, 8.01], [4.17, 6.1, 2.54], [4.71, 2.87, 5.22], [4.62, 2.47, 7.79], [0.02, 6.28, 5.55], [9.74, 9.24, 5.96]], "B": [[7.7, 5.68, 9.37], [9.22, 2.17, 4.61], [3.8, 4.9, 8.57], [0.32, 4.86, 7.94], [8.03, 8.07, 2.46], [4.68, 9.53, 8.23], [0.61, 10.35, 0.06], [9.86, 6.69, 10.25]], "O": [[9.91, 6.22, 0.41], [0.26, 6.87, 2.58], [2.16, 2.04, 1.51], [0.53, 4.75, 9.29], [4.07, 8.55, 8.92], [5.58, 1.57, 8.83], [2.63, 3.89, 10.85], [8.91, 6.32, 9.36], [3.47, 3.62, 8.39], [7.05, 8.51, 3.27], [10.16, 4.92, 5.21], [4.0, 10.34, 7.35], [1.23, 10.74, 1.19], [7.42, 4.97, 8.21], [5.68, 3.48, 6.7], [5.7, 2.25, 3.99], [5.7, 8.6, 5.51], [1.5, 8.13, 7.86], [8.16, 9.51, 5.47], [10.4, 7.77, 4.92], [8.24, 9.93, 9.68], [1.76, 0.61, 7.7], [9.44, 2.94, 3.5], [0.48, 3.83, 7.1], [7.41, 1.16, 2.21], [0.97, 0.77, 3.56], [6.25, 10.81, 4.15], [3.66, 4.17, 5.01], [10.7, 1.75, 1.56], [9.99, 8.56, 7.51], [10.38, 0.48, 8.98], [2.85, 5.85, 9.11], [1.2, 3.51, 4.5], [1.3, 10.31, 9.96], [6.85, 5.79, 10.42], [2.38, 10.68, 5.31], [8.11, 1.42, 4.75], [3.88, 1.5, 10.77], [1.64, 6.0, 5.06], [8.58, 1.05, 10.88], [2.77, 5.14, 2.79], [7.7, 7.2, 1.46], [5.1, 6.46, 1.15], [6.34, 8.34, 10.71], [10.97, 4.37, 1.84], [1.35, 1.79, 10.03], [10.35, 10.18, 0.08], [5.94, 10.9, 10.76], [10.14, 2.27, 5.62], [11.08, 6.15, 7.43], [6.32, 2.35, 0.15], [6.02, 9.76, 8.42], [10.87, 7.49, 9.78], [0.79, 9.29, 3.48], [3.79, 7.1, 6.5], [6.17, 6.03, 6.03], [4.69, 6.76, 3.98], [8.63, 3.27, 1.08], [1.4, 6.04, 0.36], [4.97, 5.47, 8.29], [10.85, 10.49, 5.53], [9.34, 8.52, 2.63], [3.87, 1.63, 6.38]], "Si": [[6.46, 6.95, 0.42], [0.99, 1.04, 1.99], [2.97, 0.21, 6.67], [0.92, 0.53, 9.08], [7.73, 1.94, 0.82], [6.85, 1.15, 3.74], [2.32, 4.74, 4.32], [5.03, 7.12, 5.5], [9.37, 10.98, 10.14], [0.02, 7.72, 8.2], [0.95, 10.57, 4.51], [2.51, 2.29, 11.05], [10.74, 8.16, 3.33], [6.13, 4.99, 7.25], [0.1, 5.88, 1.33], [9.95, 3.12, 2.0], [6.82, 9.37, 4.64], [5.43, 1.3, 10.4], [6.65, 9.7, 9.91], [11.04, 3.61, 5.53], [1.81, 5.11, 10.22]]}}, "density": {"method": "The volume that VASP's r²SCAN+rVV10 gave after the learned potential's quench.", "known_error": "It was 4% from the measured density (root mean square) in 45 oxide glasses and dense films.", "g_per_cm3": 2.24}, "thermal_conductivity": {"method": "Calculated by the harmonic theory of Allen and Feldman, in r²SCAN+rVV10 without spin, by our plane-wave PAW DFT code. That relaxed the cell's atoms again at its volume, to 0.003 eV/Å, and found its force constants by perturbation theory, at 500 eV and Γ. They were interpolated to 4×4×4 wavevectors, with the long-ranged forces of the Born charges. A mode's diffusivity sums its couplings to the others by the heat flux, and we gave that sum's delta function a Gaussian's standard deviation of 1.6 meV, which is four spacings of the lower half of the modes. The modes have Bose–Einstein statistics, and the structure is frozen at every temperature. Anharmonicity, the long free paths of sound waves, any electrons' heat and a film's interfaces are left out.", "known_error": "It usually reads low, and it failed its check on films. For about 55 bulk oxide glasses at room temperature, it gave a median 0.8 of the measured value, and 0.65 to 1.1 for eight in ten. About a quarter of those were measured as diffusivities, which we multiplied by our own heat capacities. For 19 oxide and nitride films the median was 0.8 too, but that range was 0.5 to 1.6, and it predicted the changes between one laboratory's films no better than assuming none. In–Zn and In–Ga–Zn oxides read 0.45 to 0.75, and no oxide of Hf or Zr could be checked. Other temperatures are nearly unchecked, and the cold values can be much lower still, as Si₃N₄'s was at 100 K.", "at_300_k_w_per_m_k": 0.793, "along_x_y_and_z_at_300_k_w_per_m_k": [0.861, 0.672, 0.846], "by_temperature_w_per_m_k": {"100 K": 0.39, "150 K": 0.541, "200 K": 0.65, "250 K": 0.731, "300 K": 0.793, "400 K": 0.881, "500 K": 0.938, "600 K": 0.976}}, "dielectric_response": {"method": "Perturbation theory in r²SCAN+rVV10 by our DFT code, on a shifted 2×2×2 mesh, with the ions' part from the harmonic modes at Γ. One soft mode can dominate that part in a cell.", "known_error": "These weren't themselves checked against measurements. In 356 oxide cells both constants were a median 2% above those of a method in VASP, whose static constant erred by about 25% against measured oxides. That one was 1.6 to 1.8 times too high for five of nine films with much La or Zr, and only 0.4 to 0.6 of the four highest measured constants, those of Nb₂O₅, SrTa₂O₆, LaLuO₃ and a bismuth borate.", "electronic_dielectric_constant": 2.21, "static_dielectric_constant": 4.0, "mean_born_charges_e": {"Al": 2.59, "B": 2.15, "O": -1.59, "Si": 3.2}}, "run_times": ["r²SCAN+rVV10 relaxation, perturbation theory with a field and Allen–Feldman sums in our DFT code (98 atoms): 465 s on 16 vCPUs (AMD EPYC)."]}